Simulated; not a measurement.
{"formula": "Ba(OCN)I", "space_group": "Pnma", "property": "band gap under pressure", "method": {"name": "r²SCAN, from cells of slightly less and more volume with the shape and atoms relaxed, at 0 K", "program": "dft", "known_error": "In our tests of r²SCAN on nine mostly stiff crystals without moments, the gap's dE/d ln V was on average 1.0 eV from the measured one and its dE/dP 7 meV per GPa, though a soft crystal's error per GPa can be many times that."}, "notes": ["The slopes leave out spin–orbit coupling, which can change them.", "The remaining notes are on the crystal's structure and ground state.", "The gap in r²SCAN is typically 20 to 30% too narrow, by our tests.", "With spin–orbit coupling a gap in r²SCAN is usually too narrow, so it needn't be nearer the real one than the gap without."], "caution": "Some of these results are doubtful; see the notes after them.", "structure": {"cell": {"a": 8.58, "b": 4.652, "c": 11.952}, "sites": [["Ba", "4c", 0.2375, 0.25, 0.1517], ["C", "4c", 0.1174, 0.25, 0.4489], ["O", "4c", 0.069, 0.25, 0.3538], ["N", "4c", 0.1627, 0.25, 0.5427], ["I", "4c", 0.0904, 0.25, 0.8567]], "relaxed_in": "r²SCAN", "starting_structure": "a calculated one from the Open Quantum Materials Database"}, "values": {"gap_slope_with_pressure_meV_per_GPa": -13.3, "gap_slope_with_log_volume_eV": 0.39, "least_direct_gap_slope_with_log_volume_eV": 0.37, "hydrostatic_bulk_modulus_GPa": 29.5}, "ground_state": {"method": "r²SCAN", "program": "dft", "energy_above_hull_meV_per_atom": 45, "band_gap_eV": 5.09, "band_gap_with_spin_orbit_eV": 4.8, "magnetic_order": "none"}, "notes_on_the_results": {"notes": ["With 2% less and more volume (steps of 0.02 in ln V), and the shape and atoms relaxed, the pressure changes by +0.62 and −0.56 GPa, which is a bulk modulus of 29.5 GPa. Each 1% of volume changes a by 0.43%, b by 0.33% and c by 0.24%.", "The r²SCAN gap changes by −9 meV when squeezed and by +7 meV when stretched, so dE/d ln V is 0.39 eV and dE/dP is −13.3 meV per GPa.", "The least direct gap changes by −9 meV when squeezed and by +6 meV when stretched, so its dE/d ln V is 0.37 eV and its dE/dP is −12.6 meV per GPa.", "A slope of under 1 eV in the volume is within the method's error, so even its sign is unsure."]}, "run_times": {"this_property": ["r²SCAN relaxation in a fixed cell, 6 runs (20 atoms, 96 k-points): from 16 s (2 steps) to 28 s (5 steps) on 16 vCPUs (AMD EPYC), summing to 2.1 min.", "r²SCAN single point with band energies, 3 runs (20 atoms, bands at 26 k-points): from 11 s (24 k-points) to 12 s (30 k-points) on 16 vCPUs (AMD EPYC), summing to 34 s.", "Together these used 42 vCPU-minutes."]}}